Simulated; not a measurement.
{"formula": "Bi2ZnO5", "space_group": "Pbca", "property": "refractive index and optical absorption", "method": {"name": "r²SCAN by independent particles, moved to HSE06's gap, without excitons, local fields, phonons or spin–orbit coupling", "program": "dft", "known_error": "In our tests on 54 crystals with direct gaps over 1.2 eV, it missed the refractive index measured below the gap by 3% on average, while Abbe numbers were about a quarter too high, and absorption near the edge was often only half the measured."}, "notes": ["If p, d or f levels of Bi form a band edge, spin–orbit coupling mixes them, which can brighten a weak or forbidden transition, though not one that parity forbids, and can shrink the spread between polarisations.", "The onsets share the error of HSE06's gap. In our tests on 150 semiconductors to which it gave 1 to 4 eV, HSE06 missed the measured gap by 0.3 eV on average, and was up to about 1 eV too narrow in ionic ones.", "The remaining notes are on the crystal's structure and ground state.", "The gap of an oxide of Zn, Cd, In or tetravalent Sn in r²SCAN is often half the real one."], "caution": "Some of these results are doubtful; see the notes after them.", "structure": {"cell": {"a": 5.524, "b": 16.031, "c": 10.073}, "sites": [["Bi", "8c", 0.1117, 0.0631, 0.1172], ["Bi", "8c", 0.1135, 0.2503, 0.8639], ["Zn", "8c", 0.0532, 0.1007, 0.6411], ["O", "8c", 0.0267, 0.6767, 0.3091], ["O", "8c", 0.0901, 0.5098, 0.2249], ["O", "8c", 0.1772, 0.6366, 0.9938], ["O", "8c", 0.186, 0.6733, 0.7251], ["O", "8c", 0.184, 0.5524, 0.5163]], "relaxed_in": "r²SCAN", "starting_structure": "a calculated one from the Alexandria database"}, "values": {"refractive_index_at_long_wavelengths": 2.4, "electronic_permittivity": 5.77, "refractive_index_at_589_nm": 2.73, "refractive_index_at_589_nm_by_polarisation": {"along a": 2.76, "along b": 2.8, "along c": 2.64}, "birefringence_at_long_wavelengths": 0.053, "birefringence_at_589_nm": 0.157, "abbe_number": null, "onset_of_direct_absorption_at_1_per_μm_eV": 1.83, "onset_above_band_gap_eV": 0.43, "onset_of_direct_absorption_at_10_per_μm_eV": 2.53, "direct_absorption_at_589_nm_per_μm": 2.0, "efficiency_of_an_ideal_solar_cell_0.5_μm_thick_by_direct_absorption_percent": 19.8}, "ground_state": {"method": "r²SCAN", "program": "dft", "energy_above_hull_meV_per_atom": 33, "magnetic_order": "none"}, "notes_on_the_results": {"notes": ["Every transition is moved up by 0.66 eV, which makes the least direct gap 1.40 eV, as in HSE06. That is also its band gap.", "The transition across r²SCAN's least direct gap, at Γ, is forbidden or nearly so: its Kane energy 2|p|²/m is under 0.01 eV. The first transition at that point whose mean Kane energy is 1 eV or more lies 1.06 eV higher.", "Direct absorption that is under 1 per μm, but can still matter in a thick piece, begins at the least direct gap of 1.40 eV.", "Some polarisation reaches 1 per μm at 1.72 eV, and at 2.06 eV all of them do, a spread of 0.35 eV. By axis, it is first reached at 1.88 eV along a, 1.72 eV along b and 2.06 eV along c.", "Up to 8 eV, the mean ε₂, smoothed by 0.1 eV, has peaks of 4.0 at 3.1 eV and 5.3 at 6.2 eV.", "Light of 589 nm lies above the direct gap, so the index there is the real part of a complex one, which we haven't tested and which can change fast with the wavelength. The mean index rises by 0.2233 from 656 to 486 nm, for an Abbe number of 7.8, which doesn't count, since the crystal absorbs at or near those wavelengths.", "Sunlight (AM1.5G) offers 33.0 mA/cm² above the band gap of 1.40 eV, of which a film 500 nm thick on a mirror, with no reflection at its front, absorbs 19.8. With only the radiative loss of a perfect absorber with that gap, a film's efficiency would be 19.8%.", "The remaining notes are on the crystal's structure and ground state.", "The ground state's band edges weren't searched for again with spin–orbit coupling, so its gap with that may be too wide."]}, "run_times": {"this_property": ["HSE06 single point with band energies (64 atoms, 8 k-points, bands at 4 k-points): 66 s on 32 vCPUs (AMD EPYC).", "r²SCAN single point with independent-particle optics (64 atoms, 40 k-points, 20-point k-mesh for the optics, 478 bands, k·p interpolation between the k-points): 2.8 min on 16 vCPUs (AMD EPYC).", "r²SCAN single point with independent-particle optics (64 atoms, 40 k-points, 1 k-point for the optics, 81 empty bands): 64 s on 16 vCPUs (AMD EPYC).", "Together these used 97 vCPU-minutes."]}}